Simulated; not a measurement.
{"title": "Diffusion of La through ZrSi₂, by Si vacancies", "series": ["Guests in ZrSi₂, on the Si site", "La in silicides, on a non-metal's site"], "method": "Plane-wave PAW DFT in our DFT code, in a neutral periodic cell of the ideal crystal, of fixed size, at 0 K, with no zero-point energy or spin–orbit coupling. The learned potential PET-MAD-S 1.6 proposed starting structures, and gives none of the values. r²SCAN relaxed them with quicker settings: a 2×2×2 k-mesh, a smearing of 0.2 eV, coarser grids, larger cores for a host's late metals, and plane waves that fade out around 390 eV. r²SCAN's energies are single points at those structures, on a 5×5×5 mesh (interpolated from a coarser one) with that cutoff at 390 eV and a search for lower electronic and magnetic states, and are extrapolated from a smearing of 0.1 eV to none. PBEsol, RPBE and optB86b-vdW gave single points on the coarse mesh, with spin only where r²SCAN has moments and with those structures stretched to each one's own lattice, and take r²SCAN's correction for the mesh.", "search": "The potential found 31 forms and tried 48 paths between them. r²SCAN then made 22 relaxations, screened the saddles that could matter by single points, and made 11 climbing-image elastic bands, from bent starts. No saddle's vibrations were calculated. The search allows one vacancy, within 5.1 Å of the guest, and at most one host atom on a wrong site, so it leaves out clusters of vacancies. This is diffusion through the perfect lattice, while in a real film grain boundaries are often much faster.", "definitions": "The migration barrier is the highest saddle of the lowest path found on which the guest can travel without end, over the defect's lowest form. The pair has to travel as a whole, so the vacancy must also get round the guest, or leave it and come back. A binding energy is positive where the two attract. The activation energies are the highest saddle over the lone guest on its site, with and without the cost of making the vacancy, and hold at low temperature while few guests are paired. But where a vacancy costs less than the binding energy, most guests on these sites are paired in equilibrium, so the one with equilibrium vacancies counts from the pair, and equals the migration barrier. Clusters aren't allowed for. A guest that prefers another sort of site has to pay that difference too. A removed host atom goes to a reservoir at either of two limits. Each is where the host meets that pure element (hexagonal close-packed Zr; diamond-cubic Si) or, if that comes first, where the other element's vacancies cost nothing. Each method has its own limits, which are named as in r²SCAN. These are outer bounds, which ignore antisites, the host's other compounds and any that the guest would form. A relaxation volume is by how much the defect would swell the crystal at a fixed shape (which the bulk modulus also assumes), and directions are on the conventional cell's three axes.", "known_errors": "Against measurements, the main method's activation energies with equilibrium vacancies, taken at a pure element's chemical potential or midway between the two and not at these records' narrower limits, were 51% off on average (2.25 eV, and at worst 101% too high, for Mo in MoSi₂) for 10 cases in TiC, ZrC, NbC, NiAl, MoSi₂, TiSi₂, CoSi₂ and TiN, and 9 were too high. That misses our mark for the values. The other functionals erred alike. The cell's size and the search's limits explain a part. The rest, which wasn't tested, is probably that real samples are off stoichiometry, and diffuse by clusters of defects or along boundaries. So diffusion in a real film may be many decades faster. The barrier wasn't checked apart from the other terms. In tests, a final mesh 1.6 times as dense moved 9 barriers by 0.01 eV on average (0.4% of their size, and 0.03 eV at most), and 21 vacancies' formation energies by 0.03 eV on average (1.4% of their size, and 0.13 eV at most). Cells of twice the size moved 14 barriers by 0.09 eV on average (3.0% of their size, and 0.39 eV at most), and 12 vacancies' formation energies by 0.07 eV on average (2.3% of their size, and 0.29 eV at most). VASP in our DFT code's place moved 7 barriers by 0.01 eV on average (0.3% of their size, and 0.02 eV at most), and 4 vacancies' formation energies by 0.01 eV on average (0.3% of their size, and 0.02 eV at most). The search can miss a lower path or form. Of 53 routes that a test searched again, twice as hard and with other potentials, 4 ended with a saddle or a resting form over 0.1 eV lower, and 2 with one that much higher, by up to 23% of the barrier. Binding energies are less sure in proportion. The denser mesh moved 7 of them by 0.03 eV on average (9% of their size, and 0.06 eV at most), and the larger cells moved 10 by 0.04 eV (10%, and 0.14 eV at most).", "host": {"name": "ZrSi₂", "structure": "ZrSi₂ type (C49)", "space_group": "Cmcm (63)", "r²SCAN lattice constants, Å": [3.688, 14.868, 3.666], "r²SCAN bulk modulus, GPa": 133, "supercell": "120 sites, at least 13.93 Å from their images", "formation energy, eV per atom": {"r²SCAN": -0.66, "PBEsol": -0.76, "RPBE": -0.63, "optB86b-vdW": -0.67}, "r²SCAN mean Bader charges, e": {"Zr": 1.44, "Si": -0.72}, "r²SCAN chemical potentials, in eV from the pure elements'": {"Zr-rich (where Si vacancies cost nothing)": {"Zr": -0.4, "Si": -0.79}, "Si-rich": {"Zr": -1.99, "Si": 0.0}}}, "values": {"migration barrier, eV": {"r²SCAN": 2.16, "PBEsol": 2.14, "RPBE": 2.04, "optB86b-vdW": 2.17}, "vacancy's formation energy, eV": {"against pure Si": {"r²SCAN": 0.79, "PBEsol": 1.18, "RPBE": 0.83, "optB86b-vdW": 1.02}, "Zr-rich (where Si vacancies cost nothing)": {"r²SCAN": 0.0, "PBEsol": 0.04, "RPBE": 0.0, "optB86b-vdW": 0.02}, "Si-rich": {"r²SCAN": 0.79, "PBEsol": 1.18, "RPBE": 0.83, "optB86b-vdW": 1.02}}, "activation energy with equilibrium vacancies, eV": {"Zr-rich (where Si vacancies cost nothing)": {"r²SCAN": 2.16, "PBEsol": 2.14, "RPBE": 2.04, "optB86b-vdW": 2.17}, "Si-rich": {"r²SCAN": 2.16, "PBEsol": 2.14, "RPBE": 2.04, "optB86b-vdW": 2.17}}, "binding energy of the lowest pair, eV": {"r²SCAN": 2.58, "PBEsol": 2.59, "RPBE": 2.47, "optB86b-vdW": 2.56}, "activation energy at a fixed concentration of vacancies, eV": {"r²SCAN": -0.42, "PBEsol": -0.44, "RPBE": -0.43, "optB86b-vdW": -0.38}, "directions": "That barrier is for travel along [1 0 0] or any equivalent. A vacancy that goes further than 5.1 Å from the guest wasn't tried, and might open more directions at that barrier.", "migration barrier within the (0 1 0) plane or any equivalent (an upper bound), eV": {"r²SCAN": 2.25, "PBEsol": 2.27, "RPBE": 2.14, "optB86b-vdW": 2.3}, "migration barrier in all three dimensions (an upper bound), eV": {"r²SCAN": 3.78, "PBEsol": 3.62, "RPBE": 3.52, "optB86b-vdW": 3.62}, "agreement": "r²SCAN, PBEsol, RPBE and optB86b-vdW put the migration barrier from 2.04 to 2.17 eV, a spread of 6% of r²SCAN's value."}, "rates": {"about": "Each is log₁₀ of a rate in s⁻¹, as ν exp(−E/kT) with that functional's energy. ν is 8.7 THz, the frequency in a sine-shaped well of the limiting hop's r²SCAN height, length and mass. That leaves out the entropy and the number of equivalent hops, which can add two or more decades, and an error of 0.1 eV is 0.75 decades at 400 °C.", "one pair's passages over the highest saddle": {"100 °C": {"r²SCAN": -16.2, "PBEsol": -16.0, "RPBE": -14.6, "optB86b-vdW": -16.4}, "400 °C": {"r²SCAN": -3.2, "PBEsol": -3.1, "RPBE": -2.3, "optB86b-vdW": -3.3}, "800 °C": {"r²SCAN": 2.8, "PBEsol": 2.9, "RPBE": 3.4, "optB86b-vdW": 2.7}}}, "the lowest form, in r²SCAN": {"form": "The guest lies off the sites, 1.3 Å from the nearest. Empty sites: Si (1.3 Å from the guest), Si (1.3 Å from the guest).", "guest's nearest atoms' distances, Å": {"Zr": [2.82, 2.82, 3.64, 3.64, 3.65, 3.65], "Si": [2.99, 2.99, 3.0, 3.0, 3.17, 3.17]}, "guest's Bader charge, e": 0.94, "guest's Bader volume, Å³": 22.1, "guest's moment, μB": 0.0, "relaxation volume, Å³": 12.6, "atoms around the guest (x y z from it, Å)": "Zr 1.05 -2.39 -1.07; Zr -1.06 2.39 1.07; Si -0.94 0.07 2.84; Si 0.94 -0.07 -2.84; Si 2.86 -0.07 -0.93; Si -2.86 0.07 0.93; Si -0.85 -2.93 0.85; Si 0.85 2.93 -0.85"}, "the highest saddle, in r²SCAN": {"on a hop in which": "an atom of Si moves 1.59 Å and an atom of Si moves 1.49 Å", "guest's nearest atoms' distances, Å": {"Zr": [2.87, 2.92, 3.36, 3.45], "Si": [2.88, 3.02, 3.04, 3.06, 3.27, 3.31, 3.35, 3.73]}, "guest's Bader charge, e": 1.02, "guest's Bader volume, Å³": 21.9, "guest's moment, μB": 0.0, "relaxation volume, Å³": 15.8, "atoms around the guest (x y z from it, Å)": "Zr -0.48 2.53 1.28; Si 0.76 0.56 2.72; Zr 1.50 -2.35 -0.87; Si 1.43 -0.02 -2.66; Si -1.88 0.48 2.35; Si -0.42 -2.84 1.06; Si 3.19 -0.04 -0.71; Si 1.34 2.95 -0.69; Si -2.24 0.00 -2.49; Zr -2.36 -2.25 -0.80; Zr -0.44 2.19 -2.63"}, "path": {"about": "Energies here are r²SCAN's with the quicker settings, over form A, which is the lowest with the final ones. These hops can be repeated without end, and each round advances the guest by 1.84 Å along [1 0 0] on average.", "forms": {"A": {"energy, eV": 0.0, "form": "The guest lies off the sites, 1.3 Å from the nearest. Empty sites: Si (1.3 Å from the guest), Si (1.3 Å from the guest)."}, "B": {"energy, eV": 2.09, "form": "The guest lies off the sites, 0.81 Å from the nearest. Empty or shared sites: Si (0.8 Å from the guest), Si (1.9 Å from the guest), Si (2.4 Å from the guest), Si (2.9 Å from the guest). An atom of Si (2.9 Å from the guest) lies off the sites, 2.38 Å from an atom of Si. An atom of Si (3.0 Å from the guest) lies off the sites, 2.45 Å from an atom of Si."}}, "hops": [{"from": "A", "to": "B", "in which": "an atom of Si moves 1.59 Å and an atom of Si moves 1.49 Å", "top, eV": 2.1}, {"from": "B", "to": "A", "in which": "an atom of Si moves 1.76 Å, an atom of Si moves 1.52 Å and the guest moves 1.22 Å", "top, eV": 2.1}]}, "run_times": ["r²SCAN relaxation of the perfect supercell, in our DFT code (120 atoms): 83 s on 16 vCPUs (AMD EPYC).", "r²SCAN single points at the full cutoff, on the fine mesh with a search for lower electronic states, and on the coarse mesh, in our DFT code, 7 runs (119 to 120 atoms): 26 to 36 s each on one H100.", "single points in PBEsol, RPBE, optB86b-vdW, in our DFT code, 4 runs (119 to 120 atoms): 9 to 24 s each on one H100.", "relaxations of a reference crystal or molecule in each functional, in our DFT code, 8 runs (2 to 8 atoms): 5 to 55 s each on 8 vCPUs (AMD EPYC).", "a search for forms and paths with the learned potential PET-MAD-S 1.6, which only proposes structures (119 atoms): 936 s on 8 vCPUs (AMD EPYC).", "a stretch of the search for the lowest path, which is many r²SCAN relaxations and elastic bands, in our DFT code (119 atoms): 292 s on one H100.", "a search for single sites' forms with the learned potential PET-MAD-S 1.6, which only proposes structures, 2 runs (119 to 120 atoms): 257 to 481 s each on 4 vCPUs (AMD EPYC, Intel Xeon).", "r²SCAN relaxations of one site, in our DFT code, 2 runs (119 to 120 atoms): 203 to 427 s each on 8 vCPUs (AMD EPYC, AMD EPYC 9755)."]}